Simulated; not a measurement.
{"formula": "Ni0.75Ag2.25Pt", "space_group": "Pm-3m", "property": "random alloy", "of": {"alloy": "(Ni1-xAgx)3Pt", "x": 0.75}, "method": {"name": "r²SCAN on a special quasirandom cell of 64 atoms, at 0 K and without the entropy of mixing", "program": "The DFT code, and icet 4.0 for the arrangement", "known_error": "We have no test on such alloys, and in our tests on eight alloys of two metals, the mixing energy missed the measured or fitted one by 17 meV per atom on average, and by 48 in Cu–Au."}, "notes": ["In our tests on metals, r²SCAN made strong magnets' moments 14% too large on average, and gave moments to many that have no magnetic order, which can also shift a mixing energy.", "The distances are means over each shared site's 12 nearest atoms.", "The formation energy is relative to ferromagnetic fcc Ni, fcc Ag and fcc Pt."], "values": {"mixing_energy_meV_per_atom": 112.6, "interaction_parameter_eV_per_shared_site": 0.801, "formation_energy_eV_per_atom": 0.077, "net_spin_moment_μB_per_atom": 0.2, "mean_sizes_of_spin_moments_in_atomic_spheres_μB": {"Ni": 0.98, "Pt": 0.09}, "density_g_per_cm3": 12.82, "volume_Å3_per_atom": 15.6, "volume_above_vegards_law_percent": 1.7, "mean_nearest_neighbour_distances_Å": {"Ni–Ni": 2.65, "Ni–Ag": 2.82, "Ni–Pt": 2.73, "Ag–Ag": 2.82, "Ag–Pt": 2.83}}, "structure": {"cell": {"a": 3.966}, "sites": [[{"Ni": 0.25, "Ag": 0.75}, "3c", 0, 0.5, 0.5], ["Pt", "1a", 0, 0, 0]], "relaxed_in": "r²SCAN", "starting_structure": "one between the relaxed Ni3Pt and PtAg3, both begun in the structure of Ni3Pt, which is a calculated one from the Materials Project"}, "ground_state": {"method": "r²SCAN", "program": "dft", "energy_above_hull_meV_per_atom": 140}, "notes_on_the_results": {"notes": ["Among measured and predicted phases the hull is of PtAg7 (Fm-3m), NiPt (P4/mmm) and Ag, and lies 27 meV per atom below the end members in this structure, from which the mixing energy is taken.", "The mixing energy takes the end members on their usual meshes, and would be 113.0 meV per atom with them on the cell's own k-points. In our tests on small cells of metals, the k-points left errors of up to 4 meV per atom in the mixing energy.", "The cell's spins were started in the ferromagnetic order that was found for Ni3Pt. No other start was tried, so a lower state may exist, and a real alloy's spins may be disordered. The mixing energy is taken from each end member's own lowest state, which for PtAg3 has no moments.", "The structure is the supercell's average, in Ni3Pt's symmetry, and the atoms lie up to 0.30 Å from its sites. A learned potential took the relaxation's first steps, and DFT finished it."]}, "run_times": {"this_property": ["r²SCAN single point, 10 runs: from 4 s (4 atoms, 11×11×11 k-mesh, light settings) to 36 s (8 atoms, 512 k-points, spin-polarised, light settings) on 4 vCPUs, summing to 2.9 min.", "r²SCAN single point (16 atoms, 256 k-points, spin-polarised, light settings): 5 s on 16 vCPUs (AMD EPYC).", "r²SCAN relaxation (4 atoms, 864 k-points, spin-polarised, 4 steps): 11 s on 4 vCPUs (Intel Xeon).", "r²SCAN relaxation, 2 runs (spin-polarised): 5 s (8 atoms, 432 k-points, 5 steps) and 7 s (4 atoms, 4,394 k-points, 4 steps) on 16 vCPUs (AMD EPYC).", "r²SCAN single point, 3 runs (4 atoms, 11×11×11 k-mesh, spin-polarised, light settings): 11 to 66 s each on 4 vCPUs, summing to 1.9 min.", "r²SCAN single point with band energies (4 atoms, 4,394 k-points, bands at 176 k-points, spin-polarised): 27 s on 4 vCPUs (Intel Xeon).", "r²SCAN single point with density of states (4 atoms, 2,916 k-points, spin-polarised): 17 s on 4 vCPUs (Intel Xeon).", "r²SCAN+SOC single point with density of states (4 atoms, 2,916 k-points): 52 s on 16 vCPUs (AMD EPYC).", "The learned potential PET-MAD, first guess at the structure, which DFT may not use (4 atoms): 16 s on 4 vCPUs (Intel Xeon).", "r²SCAN single point, 6 runs (4 atoms): from 3 s (686 k-points, light settings) to 15 s (2,000 k-points) on 4 vCPUs, summing to 43 s.", "r²SCAN single point (64 atoms, 5×5×5 k-mesh, spin-polarised): 38 min on 16 vCPUs (AMD EPYC).", "r²SCAN relaxation, 2 runs (4 atoms): 5 s (9×9×9 k-mesh, 4 steps) and 10 s (3,456 k-points, 5 steps) on 4 vCPUs (AMD EPYC).", "r²SCAN relaxation (64 atoms, 60 k-points, spin-polarised, 6 steps): 34 min on 16 vCPUs (AMD EPYC).", "r²SCAN single point with band energies (4 atoms, 686 k-points, bands at 140 k-points): 6 s on 4 vCPUs (AMD EPYC).", "The learned potential PET-OMat, relaxations of the shaken end members, with the choice of their supercell (64 atoms): 21 s on 4 vCPUs (Intel Xeon).", "icet and the learned potential PET-OMat, search for a special quasirandom structure, and its relaxation to start DFT from (64 atoms): 39 s on 4 vCPUs (AMD EPYC).", "Together these used 20 vCPU-hours.", "Of these, the runs added for a random alloy's supercell (methods run: r²SCAN, a learned potential) used 20 vCPU-hours.", "A calculation may also rest on runs that weren't added for it.", "Its runs, timed or not, include those on its pure end members."]}}